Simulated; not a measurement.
{"series": "The resistivity of foreign atoms between the sites of TaSi2", "what_changes": "the foreign element", "about": "These values are gathered from the members' own records, and the series may have further members that aren't given here. A pair of members is compared in the methods that have both. The methods disagree on it if two put it in opposite orders, each by more than any stated margin, and it's otherwise too close to tell if one is within that margin. Signs are counted likewise. A percentage is null where the mean size is within the margin. Agreement between methods doesn't show that they're right.", "quantities": [{"quantity": "the added resistivity in the dilute limit, in µΩ·cm per at.%, as a mean over directions", "methods_and_checks": ["The cold residual resistivity of a lone relaxed defect, by plane-wave PAW DFT, with no spin–orbit coupling. This method passed its lab check on elemental metals. The main method differed from the measured residual resistivities of 67 solutes and vacancies, in 12 elemental metals, by 30% on average, where our limit for passing is 35%. The 6 vacancies were off by a factor of 1.6 on average (5 too high), and the 12 solutes in cobalt by a factor of 1.6 on average (11 too low). The worst was a magnetic solute, too low by a factor of 4.9 in r²SCAN, but within a quarter in three other functionals. The main method differed from 6 less certain values, among them Ru's only two, by a factor of 2.3 on average. We found no measurement for Rh, Ir or a compound."], "members": [{"member": "H", "r²SCAN": 3.24, "PBEsol": 3.18, "RPBE": 3.28, "LAK": 3.33}, {"member": "B", "r²SCAN": 30.2, "PBEsol": 30.1, "RPBE": 30.6, "LAK": 30.5}, {"member": "C", "r²SCAN": 51.6, "PBEsol": 51.4, "RPBE": 52.5, "LAK": 51.5}, {"member": "N", "r²SCAN": 45.9, "PBEsol": 45.8, "RPBE": 44.7, "LAK": 44.3}, {"member": "O", "r²SCAN": 38.2, "PBEsol": 38.1, "RPBE": 39.3, "LAK": 38.5}, {"member": "F", "r²SCAN": 42.0, "PBEsol": 42.2, "RPBE": 42.1, "LAK": 41.3}, {"member": "P", "r²SCAN": 60.2, "PBEsol": 60.8, "RPBE": 60.0, "LAK": 58.4}, {"member": "Cl", "note": "A host atom has moved 0.99 Å from its site, so the name says only how the defect began, and the method is less reliable for it. Another form lies within 0.04 eV, and may be the real one.", "r²SCAN": 57.9, "PBEsol": 57.5, "RPBE": 58.1, "LAK": 57.4}], "agreement": {"margin": 0.1, "all methods": {"on_each_member's_sign": {"agree": 8, "disagree": 0}, "on_each_pair's_order": {"agree": 28, "disagree": 0}}, "PBEsol against r²SCAN": {"on_each_member's_sign": {"agree": 8, "disagree": 0}, "on_each_pair's_order": {"agree": 28, "disagree": 0}, "mean_difference": -0.02, "mean_absolute_difference_as_percent_of_the_mean_size": 0.5, "mean_absolute_difference_in_changes_between_members_as_percent_of_their_mean_size": 1.6}, "RPBE against r²SCAN": {"on_each_member's_sign": {"agree": 8, "disagree": 0}, "on_each_pair's_order": {"agree": 28, "disagree": 0}, "mean_difference": 0.168, "mean_absolute_difference_as_percent_of_the_mean_size": 1.3, "mean_absolute_difference_in_changes_between_members_as_percent_of_their_mean_size": 3.9}, "LAK against r²SCAN": {"on_each_member's_sign": {"agree": 8, "disagree": 0}, "on_each_pair's_order": {"agree": 28, "disagree": 0}, "mean_difference": -0.501, "mean_absolute_difference_as_percent_of_the_mean_size": 1.6, "mean_absolute_difference_in_changes_between_members_as_percent_of_their_mean_size": 4.6}}}]}